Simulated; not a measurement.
{"series": "Capture at the levels of N_O–Ti_Hf in Hf₀.₅Zr₀.₅O₂ in hafnia's polar orthorhombic form, with Hf and Zr in alternate (001) planes", "what_changes": "the charge", "about": "These values are gathered from the members' own records, and the series may have further members that aren't given here. A pair of members is compared in the methods that have both. The methods disagree on it if two put it in opposite orders, each by more than any stated margin, and it's otherwise too close to tell if one is within that margin. Signs are counted likewise. A percentage is null where the mean size is within the margin. Agreement between methods doesn't show that they're right.", "quantities": [{"quantity": "the level above the valence band, in eV", "methods_and_checks": ["DFT, in supercells of 120 to 224 sites, with the screened hybrid HSE06, r²SCAN with 1/ε∞ of exact exchange (DD-r²SCAN), the middle-range hybrid HISS and plain r²SCAN. Each has its own band edges and its own curves, along the line between the two charges' minima. A small v is a vacancy. HSE06's levels passed their lab check, missing 55 measured ones, mostly in Si, Ge and GaN, by 0.13 eV on average (10% of the gap), while HISS's and r²SCAN's failed it. HSE06's differences within a host missed by 0.14 eV, nearly their own mean size, its only three in oxides were about 0.4 eV too shallow, and no gate oxide or silicon nitride was checked."], "members": [{"member": "(-1/-2)", "note": "It lies on site 4 of O's 4 kinds (2 Hf and 2 Zr at a mean 2.19 Å in the crystal). Its own record has further notes.", "HSE06": 4.17, "DD-r²SCAN": 4.46, "HISS": 4.41, "r²SCAN": 3.71}, {"member": "(-2/-3)", "note": "It lies on site 3 of O's 4 kinds (2 Hf and 2 Zr at a mean 2.19 Å in the crystal). Its own record has further notes. It's outside the gap in r²SCAN.", "HSE06": 5.45, "DD-r²SCAN": 5.75, "HISS": 6.04, "r²SCAN": 4.55}], "agreement": {"margin": 0.03, "all methods": {"on_each_member's_sign": {"disagree": 0}, "on_each_pair's_order": {"disagree": 0}}, "DD-r²SCAN against HSE06": {"on_each_member's_sign": {"disagree": 0}, "on_each_pair's_order": {"disagree": 0}, "mean_difference": 0.295, "mean_absolute_difference_as_percent_of_the_mean_size": 6.1, "mean_absolute_difference_in_changes_between_members_as_percent_of_their_mean_size": 0.8}, "HISS against HSE06": {"on_each_member's_sign": {"disagree": 0}, "on_each_pair's_order": {"disagree": 0}, "mean_difference": 0.415, "mean_absolute_difference_as_percent_of_the_mean_size": 8.6, "mean_absolute_difference_in_changes_between_members_as_percent_of_their_mean_size": 27.3}, "r²SCAN against HSE06": {"on_each_member's_sign": {"disagree": 0}, "on_each_pair's_order": {"disagree": 0}, "mean_difference": -0.68, "mean_absolute_difference_as_percent_of_the_mean_size": 14.1, "mean_absolute_difference_in_changes_between_members_as_percent_of_their_mean_size": 34.4}}}, {"quantity": "the mean of the two charges' relaxation energies, in eV", "methods_and_checks": ["DFT, in supercells of 120 to 224 sites, with the screened hybrid HSE06, r²SCAN with 1/ε∞ of exact exchange (DD-r²SCAN), the middle-range hybrid HISS and plain r²SCAN. Each has its own band edges and its own curves, along the line between the two charges' minima. A small v is a vacancy. These missed their lab check: 20 in HSE06, mostly in GaN, were too large by 0.17 eV on average (53% of their mean), as an offset and not a factor, though changes within a host were good to 28%."], "members": [{"member": "(-1/-2)", "note": "It lies on site 4 of O's 4 kinds (2 Hf and 2 Zr at a mean 2.19 Å in the crystal). Its own record has further notes.", "HSE06": 1.06, "DD-r²SCAN": 1.1, "HISS": 1.2, "r²SCAN": 0.86}, {"member": "(-2/-3)", "note": "It lies on site 3 of O's 4 kinds (2 Hf and 2 Zr at a mean 2.19 Å in the crystal). Its own record has further notes. HSE06's and r²SCAN's rest on an extended curve.", "HSE06": 0.85, "DD-r²SCAN": 0.91, "HISS": 1.03, "r²SCAN": 0.62}], "agreement": {"margin": 0.03, "all methods": {"on_each_member's_sign": {"disagree": 0}, "on_each_pair's_order": {"disagree": 0}}, "DD-r²SCAN against HSE06": {"on_each_member's_sign": {"disagree": 0}, "on_each_pair's_order": {"disagree": 0}, "mean_difference": 0.05, "mean_absolute_difference_as_percent_of_the_mean_size": 5.2, "mean_absolute_difference_in_changes_between_members_as_percent_of_their_mean_size": 9.5}, "HISS against HSE06": {"on_each_member's_sign": {"disagree": 0}, "on_each_pair's_order": {"disagree": 0}, "mean_difference": 0.16, "mean_absolute_difference_as_percent_of_the_mean_size": 16.8, "mean_absolute_difference_in_changes_between_members_as_percent_of_their_mean_size": 19.0}, "r²SCAN against HSE06": {"on_each_member's_sign": {"disagree": 0}, "on_each_pair's_order": {"disagree": 0}, "mean_difference": -0.215, "mean_absolute_difference_as_percent_of_the_mean_size": 22.5, "mean_absolute_difference_in_changes_between_members_as_percent_of_their_mean_size": 14.3}}}, {"quantity": "the classical barrier to capturing an electron, in eV, where the level is in the gap and the curves give one under 2.5", "methods_and_checks": ["DFT, in supercells of 120 to 224 sites, with the screened hybrid HSE06, r²SCAN with 1/ε∞ of exact exchange (DD-r²SCAN), the middle-range hybrid HISS and plain r²SCAN. Each has its own band edges and its own curves, along the line between the two charges' minima. A small v is a vacancy. These missed their lab check: half of 16 in HSE06 were 0.12 to 2.3 eV where the measured activation energy is under 0.09, so a high one doesn't show that the real capture is slow."], "members": [{"member": "(-1/-2)", "note": "It lies on site 4 of O's 4 kinds (2 Hf and 2 Zr at a mean 2.19 Å in the crystal). Its own record has further notes.", "HSE06": 0.03, "r²SCAN": 0.0}, {"member": "(-2/-3)", "note": "It lies on site 3 of O's 4 kinds (2 Hf and 2 Zr at a mean 2.19 Å in the crystal). Its own record has further notes.", "DD-r²SCAN": 0.03, "HISS": 0.08}]}]}